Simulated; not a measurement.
{"formula": "Sc2NiIn", "space_group": "P4/mmm", "property": "plasma frequency and Fermi velocity", "method": {"name": "r²SCAN", "program": "The DFT code and BoltzTraP2 26.3.1", "known_error": "In our tests on 28 metals, its plasma frequencies missed the measured ones by 13% in the median and were mostly too high, most of all in the magnets Fe and FeSn, at 1.7 and 2.6 times the measured."}, "notes": ["BoltzTraP2 interpolated the bands from 252 irreducible k-points. The sums over the Fermi surface are at 300 K, without spin–orbit coupling. The plasma frequency is Drude's, unscreened. All electrons are taken to have one mean free path λ, which isn't calculated. Correlations that make electrons heavier are left out."], "structure": {"cell": {"a": 3.225, "c": 7.303}, "sites": [["Sc", "2g", 0, 0, 0.2072], ["Ni", "1c", 0.5, 0.5, 0], ["In", "1d", 0.5, 0.5, 0.5]], "relaxed_in": "r²SCAN", "starting_structure": "a calculated one from the Alexandria database"}, "values": {"plasma_frequency_eV": 4.8, "rms_fermi_velocity_1e5_m_per_s": 5.69, "resistivity_times_mean_free_path_1e-16_ohm_m2": 12.4, "lowest_plasma_frequency_eV": 4.44, "highest_plasma_frequency_eV": 4.97, "resistivity_times_mean_free_path_along_best_axis_1e-16_ohm_m2": 11.5, "resistivity_times_mean_free_path_along_worst_axis_1e-16_ohm_m2": 14.7}, "ground_state": {"method": "r²SCAN", "program": "dft", "energy_above_hull_meV_per_atom": 29, "magnetic_order": "none"}, "notes_on_the_results": {"notes": ["The plasma frequency is 4.97 eV in the ab plane and 4.44 along c, with a root mean square of 4.80. On their own k-mesh, these sums have 0.52 states per eV and atom at the Fermi level.", "The resistivity times λ is 11.5 × 10⁻¹⁶ Ω m² in the ab plane and 14.7 along c, with a harmonic mean of 12.4."]}, "run_times": {"this_property": ["r²SCAN single point with band energies, 3 runs (4 atoms, 576 k-points): from 9 s (bands at 105 k-points) to 16 s (bands at 320 k-points) on 4 vCPUs (AMD EPYC), summing to 37 s.", "BoltzTraP2, band interpolation and Boltzmann transport, 2 runs (4 atoms, 4 bands): 6 s (252 irreducible k-points) and 7 s (105 irreducible k-points) on 4 vCPUs (AMD EPYC).", "Together these used 3.3 vCPU-minutes."]}}